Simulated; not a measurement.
{"formula": "Pd2Ge", "space_group": "I4/mmm", "property": "relaxed structure and formation energy", "method": {"name": "r²SCAN", "program": "dft", "known_error": "On alloys and other crystals with few anions or none in our tests, it missed measured formation enthalpies by 0.05 eV per atom and volumes by 1.5% on average. Its competing phases and elements may have used any of our builds. Put on one zero, their energies agreed within 0.13 meV per atom in nine of ten, but about one magnetic run in fifty ended in another state."}, "notes": ["The hull is built from a list of measured and predicted phases of these elements, in the same method. Most of those were relaxed by a learned potential and then loosely by DFT, which in a few left the potential's cell as it was.", "In our tests the cohesive energies of 22 transition metals missed by 0.4 eV per atom on average, and a compound carries its elements' errors in proportion.", "The states at the Fermi level are averaged over about 0.1 eV.", "The formation energy is relative to fcc Pd (ferromagnetic in r²SCAN, unlike the real metal; the moments lower that metal by about 10 meV per Pd atom) and diamond Ge."], "values": {"formation_energy_eV_per_atom": -0.443, "energy_above_hull_meV_per_atom": 79, "cohesive_energy_eV_per_atom": 4.47, "band_gap_eV": 0.0, "states_at_fermi_level_per_eV_per_atom": 0.29, "unenhanced_sommerfeld_coefficient_mJ_per_K2_per_mol_of_atoms": 0.68, "density_g_per_cm3": 9.61, "volume_Å3_per_atom": 16.44, "magnetic_order": "none", "dimensions_of_bonding": 3, "is_polar": false, "nearest_neighbours_Å": {"Pd–Ge": 2.53}, "neighbours": {"Pd": "4 Ge at 2.53 Å and 6 Pd (4 at 2.83 and 2 at 3.09 Å)", "Ge": "8 Pd at 2.53 Å [cube]"}, "shortest_distances_of_other_pairs_Å": {"Ge–Ge": 4.0}, "lowest_mixture_of_other_formulas": [{"formula": "Pd21Ge8", "space_group": "I4_1/a", "share_of_atoms": 0.537, "formation_energy_eV_per_atom": -0.468, "structure_is_from": "the Materials Project"}, {"formula": "Pd3Ge2", "space_group": "Pnma", "share_of_atoms": 0.463, "formation_energy_eV_per_atom": -0.445, "structure_is_by_analogy": true}], "energy_above_that_mixture_meV_per_atom": 15}, "measured": ["Measured on GePd2 (Fe2P type, P-62m): density 10.69 g/cm³ (X-ray density)."], "structure": {"cell": {"a": 3.997, "c": 6.173}, "sites": [["Pd", "4d", 0, 0.5, 0.25], ["Ge", "2a", 0, 0, 0]], "relaxed_in": "r²SCAN", "before_relaxation": {"source": "a calculated one from the Alexandria database", "space_group": "I4/mmm", "cell": {"a": 4.034, "c": 6.221}, "sites": [["Pd", "4d", 0, 0.5, 0.25], ["Ge", "2a", 0, 0, 0]]}}, "notes_on_the_results": {"notes": ["DFT reaches this structure both by itself and after a learned potential has taken the relaxation's first steps. No distortion of lower symmetry was looked for, except any that an order of spins or orbitals brings, so the crystal may be unstable against one.", "The crystal lies 79 meV per atom above another structure of this formula, one from the Materials Project in space group P-62m. That structure has a formation energy of −0.522 eV per atom and 15.0 Å³ per atom, and is listed with 9 atoms in its primitive cell. On its own mesh of k-points, that structure's gap is zero in r²SCAN. The Materials Project or the COD lists a sample in that space group.", "No lower state came from starting with parallel spins."]}, "run_times": {"relaxation_and_ground_state": ["The learned potential PET-MAD, first guess at the structure, which DFT may not use (3 atoms): 10 s on 4 vCPUs (AMD EPYC).", "r²SCAN single point, 5 runs (3 atoms): from 5 s (200 k-points, spin-polarised) to 8 s (9×9×9 k-mesh, spin-polarised, light settings) on 4 vCPUs (AMD EPYC), summing to 31 s.", "r²SCAN relaxation, 2 runs (3 atoms): 7 s (7×7×7 k-mesh, 5 steps) and 12 s (9×9×9 k-mesh, 9 steps) on 4 vCPUs (AMD EPYC).", "r²SCAN relaxation (3 atoms, 17×17×17 k-mesh, 5 steps): 9 s on 16 vCPUs (AMD EPYC).", "r²SCAN single point with band energies (3 atoms, 10×10×10 k-mesh, bands at 424 k-points): 10 s on 4 vCPUs (AMD EPYC).", "Together these used 7.1 vCPU-minutes."]}}